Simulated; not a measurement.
{"formula": "HgCdSe2", "space_group": "Cm", "property": "Pockels effect", "method": {"name": "r²SCAN perturbation theory for χ⁽²⁾, the Raman tensors and the Born charges, and r²SCAN+rVV10 finite displacements for the vibrations at Γ, in a clamped cell at 0 K and at low optical frequency", "program": "The DFT code, with our own scripts for combining those by Veithen, Gonze and Ghosez's formula", "known_error": "The error of these figures isn't known, since our tests against measurement counted no such run."}, "notes": ["A direction in square brackets is a lattice vector's.", "If spin–orbit coupling, which this response leaves out, makes the real gap narrower than r²SCAN's is without it, the electrons' response is probably larger, and if it closes or inverts the gap these values don't hold.", "The remaining notes are on the crystal's structure and ground state.", "The ground state's two gaps alone don't show whether spin–orbit coupling has inverted the bands."], "caution": "Some of these results are doubtful; see the notes after them.", "structure": {"cell": {"a": 16.008, "b": 4.331, "c": 7.487, "beta": 117.76}, "sites": [["Hg", "2a", 0, 0, 0], ["Hg", "2a", 0.249, 0, 0.5837], ["Cd", "2a", 0.4988, 0, 0.4993], ["Cd", "2a", 0.7498, 0, 0.0858], ["Se", "2a", 0.0607, 0, 0.3967], ["Se", "2a", 0.312, 0, 0.3114], ["Se", "2a", 0.563, 0, 0.8946], ["Se", "2a", 0.8118, 0, 0.8143]], "relaxed_in": "r²SCAN+rVV10", "starting_structure": "a calculated one from the Alexandria database"}, "values": {"largest_r_pm_per_V": null, "largest_n3r_pm_per_V": null, "largest_n3r_over_the_permittivity_along_the_field_pm_per_V": null}, "ground_state": {"method": "r²SCAN+rVV10", "program": "dft", "energy_above_hull_meV_per_atom": 19, "magnetic_order": "none"}, "notes_on_the_results": {"notes": ["This run failed a check, so its figures are only in these notes, as calculated, and aren't given as values. In r²SCAN+rVV10 the gap is only 0.17 eV, under our limit of 0.3 eV, below which a response of third order may be far off. In r²SCAN+rVV10 the least direct gap is only 0.17 eV, under our limit of 0.7 eV, below which a response of third order depends strongly on the gap, and may not be converged. In r²SCAN+rVV10 the least direct gap is only 0.17 eV, under our limit of 0.3 eV, below which the response to a field may not be converged.", "The electrons' response keeps r²SCAN's own gap, which is about 0.2 eV on its k-mesh, though a mesh can miss the band edges. The cell is clamped, as above its acoustic resonances, so the part that a piezoelectric strain adds is left out.", "r in pm/V, with its electrons' and its ions' parts in brackets, and x along a, y along b and z normal to both: r₁₁ = +18.9 (+14.2, +4.74), r₃₃ = +9.05 (+7.68, +1.37), r₁₃ = +8.93 (+4.72, +4.22), r₅₁ = +7.31 (+4.55, +2.76), r₃₁ = +6.17 (+3.89, +2.28), r₅₃ = +5.98 (+3.99, +2.00), and the other independent entries are smaller.", "The largest coefficient for any polarisation of the light and direction of the field is 26.2 pm/V, for light polarised along [101] and a field at θ = 58° from z and φ = 0° from x. The clamped permittivity along that field is 16.9.", "Of that coefficient, taken as positive, the electrons give +17.9 pm/V and the ions +8.28. The ions' largest parts come from the vibrations at 24 cm⁻¹ (+3.93 pm/V, with its kinetic energy 40% on Hg, 37% on Cd and 23% on Se) and 139 cm⁻¹ (+2.58 pm/V, with 73% on Se and 18% on Hg).", "The electrons' refractive index n at low frequency is 3.062 for light polarised at θ = 84° from z and φ = 180° from x; 3.106 at θ = 6° from z and φ = 0° from x; 3.144 along b (x lies along a, and z is normal to a and b). A field E changes the refractive index n by −n³rE/2.", "The product n³r reaches 765 pm/V, for about the same light and field as r.", "The ratio of n³r to the clamped permittivity along the field reaches 45.3 pm/V, for about the same light and field as r.", "The remaining notes are on the crystal's structure and ground state.", "In r²SCAN+rVV10, a gap as narrow as this crystal's is often half the real one, or less."]}, "run_times": {"this_property": ["r²SCAN DFPT Raman tensors and χ⁽²⁾ with their ground state (8 atoms, 108 k-points, 600-point k-mesh for the density and further k-points of its own for the field's response): 54 min on 16 vCPUs (Intel Xeon).", "r²SCAN+rVV10 finite-difference Γ-point phonons with their ground state (8 atoms, 200 k-points): 4.2 min on 16 vCPUs (AMD EPYC).", "r²SCAN DFPT permittivity and Born charges with their ground state (8 atoms, 200 k-points, 1,080-point k-mesh for the density and further k-points of its own for the field's response): 1.9 min on 16 vCPUs (AMD EPYC).", "Together these used 16 vCPU-hours."]}}